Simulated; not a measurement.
{"formula": "Rb2NaCu2Cl6", "space_group": "C2/m", "property": "relaxed structure and formation energy", "method": {"name": "r²SCAN+rVV10", "program": "dft"}, "notes": ["The hull is built from a list of measured and predicted phases of these elements, in the same method. Most of those were relaxed by a learned potential and then loosely by DFT, which in a few left the potential's cell as it was.", "In our tests the cohesive energies of 22 transition metals missed by 0.4 eV per atom on average, and a compound carries its elements' errors in proportion.", "The states at the Fermi level are averaged over about 0.1 eV.", "A label such as Cl1 counts that element's sites, in the structure's order.", "The formation energy is relative to bcc Rb, bcc Na, fcc Cu and Cl₂ molecules.", "Our list of phases has no other structure of this formula, so none was compared.", "r²SCAN binds monovalent Cu in halides too weakly against divalent Cu and the metal, by 0.3 to 0.5 eV for each Cu atom in our tests against measurement. So it makes the real CuCl, CuBr and CuI unstable, and halides with less Cu too stable.", "Without a U, r²SCAN+rVV10 can turn an insulating oxide or halide with moments into a metal.", "r²SCAN+rVV10 can give a metal moments that are too large, or that the real one lacks, and can choose the wrong order."], "caution": "Some of these results are doubtful; see the notes after them.", "values": {"formation_energy_eV_per_atom": -1.54, "energy_above_hull_meV_per_atom": 48, "cohesive_energy_eV_per_atom": 3.26, "band_gap_eV": 0.0, "states_at_fermi_level_per_eV_per_atom": 0.51, "unenhanced_sommerfeld_coefficient_mJ_per_K2_per_mol_of_atoms": 1.21, "density_g_per_cm3": 3.0, "volume_Å3_per_atom": 26.85, "magnetic_order": "ferromagnetic", "kind_of_order_is_decided_in_this_method": false, "net_moment_μB_per_formula_unit": 1.0, "dimensions_of_bonding": 3, "is_polar": false, "nearest_neighbours_Å": {"Cu–Cl": 2.18, "Na–Cl": 2.73, "Rb–Cl": 3.27}, "neighbours": {"Rb": "9 Cl at 3.27 to 3.85 Å [1 more Cl at 4.27 Å]", "Na": "6 Cl (4 at 2.73 and 2 at 2.77 Å) [NaCl₆ octahedron, angles 80 to 100°]", "Cu": "3 Cl (1 at 2.18 and 2 at 2.19 Å) and 1 Cu at 2.84 Å [CuCl₃, with angles of 107 and 125°]", "Cl1": "1 Cu at 2.18 Å, 1 Na at 2.77 Å and 3 Rb (1 at 3.31 and 2 at 3.62 Å)", "Cl2": "1 Cu at 2.19 Å, 1 Na at 2.73 Å and 3 Rb (1 at 3.27, 1 at 3.41 and 1 at 3.85 Å)"}, "shortest_distances_of_other_pairs_Å": {"Rb–Cu": 3.88}, "lowest_mixture_of_other_formulas": [{"formula": "RbCuCl3", "space_group": "I4/mcm", "share_of_atoms": 0.455, "formation_energy_eV_per_atom": -1.451, "structure_is_from": "the Materials Project"}, {"formula": "Rb2CuCl4", "space_group": "Cmce", "share_of_atoms": 0.318, "formation_energy_eV_per_atom": -1.693, "structure_is_from": "the Materials Project"}, {"formula": "NaCl", "space_group": "Fm-3m", "share_of_atoms": 0.182, "formation_energy_eV_per_atom": -2.147, "structure_is_from": "the Materials Project"}, {"formula": "Cu", "share_of_atoms": 0.045}], "energy_above_that_mixture_meV_per_atom": 48}, "structure": {"cell": {"a": 12.689, "b": 7.027, "c": 7.561, "beta": 118.83}, "sites": [["Rb", "4i", 0.2236, 0, 0.708], ["Na", "2a", 0, 0, 0], ["Cu", "4i", 0.4419, 0, 0.2855], ["Cl", "4i", 0.2477, 0, 0.1635], ["Cl", "8j", 0.0501, 0.25, 0.306]], "relaxed_in": "r²SCAN+rVV10", "before_relaxation": {"source": "a calculated one from the Alexandria database", "space_group": "C2/m", "cell": {"a": 12.829, "b": 7.144, "c": 8.113, "beta": 117.8}, "sites": [["Rb", "4i", 0.2101, 0, 0.693], ["Na", "2a", 0, 0, 0], ["Cu", "4i", 0.442, 0, 0.2461], ["Cl", "4i", 0.251, 0, 0.1341], ["Cl", "8j", 0.0545, 0.2499, 0.2977]]}}, "notes_on_the_results": {"notes": ["DFT reaches this structure both by itself and after a learned potential has taken the relaxation's first steps. No distortion of lower symmetry was looked for, except any that an order of spins or orbitals brings, so the crystal may be unstable against one.", "Through its 6 Cl, Na shares corners with 6 Cu. Through its 3 Cl, Cu shares corners with 3 Na. That count leaves out Rb.", "The magnetic order is undecided, since the lowest states are too close to rank with confidence.", "Its Fermi level lies about 0.2 eV above a gap of about 0.4 eV, with 1 electron between them for every 11 atoms, and about 0.2 eV below a gap of about 3.2 eV, with 1 hole between them for every 11 atoms."], "on_the_method": {"known_error": "On compounds with a large volume per atom in our tests, it missed measured formation enthalpies by 0.06 eV per atom and volumes by 1.7% on average. Its competing phases and elements may have used any of our builds. Put on one zero, their energies agreed within 0.13 meV per atom in nine of ten, but about one magnetic run in fifty ended in another state."}}, "run_times": {"relaxation_and_ground_state": ["The learned potential PET-MAD, first guess at the structure, which DFT may not use (11 atoms): 13 s on 4 vCPUs (AMD EPYC).", "r²SCAN+rVV10 single point, 3 runs (11 atoms): from 9 s (100 k-points, light settings) to 15 s (30 k-points, spin-polarised) on 4 vCPUs (Intel Xeon), summing to 37 s.", "r²SCAN+rVV10 single point, 29 runs (spin-polarised): from 9 s (22 atoms, 50 k-points, light settings) to 3.9 min (44 atoms, 96 k-points) on 16 vCPUs, summing to 14 min.", "r²SCAN+rVV10 relaxation, 3 runs (11 atoms, spin-polarised): from 14 s (48 k-points, 7 steps) to 41 s (120 k-points, 7 steps) on 16 vCPUs, summing to 70 s.", "r²SCAN+rVV10 single point with band energies, 2 runs (11 atoms, 384 k-points, spin-polarised): 37 s (bands at 22 k-points) and 41 s (bands at 226 k-points) on 16 vCPUs (Intel Xeon).", "Together these used 4.4 vCPU-hours."]}}